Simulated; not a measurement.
{"formula": "C15H14AuCl2NS2", "space_group": "C2/c", "property": "electric field gradients and quadrupole couplings", "method": {"name": "r²SCAN+rVV10", "program": "dft", "known_error": "These runs use's own PAW data, which differ from the ground state's."}, "notes": ["The gradients are for atoms at rest. Vzz is the tensor's principal value of largest size. A coupling is the size of eQVzz/h, for the isotope's tabulated quadrupole moment Q (Stone, IAEA, INDC(NDS)-0833, 2021). A site's number counts its element's sites in the structure's order.", "Spin–orbit coupling is left out, which can move the gradients at and beside Au. In our tests it moved some heavy elements' by next to nothing, and Bi's in Bi₂Se₃ by over half.", "Our tests had no ²H, and no ¹⁴N in a molecule. Where water or a CH₃, NH₃ or NH₄ group turns, a measured coupling is an average, and can be far smaller.", "The remaining notes are on the crystal's structure and ground state.", "In a crystal of molecules, the gap in r²SCAN+rVV10 was typically 35 to 45% narrower than by G₀W₀ in our tests."], "structure": {"cell": {"a": 17.578, "b": 12.065, "c": 7.8, "beta": 108.9}, "sites": [["N", "4e", 0, 0.2244, 0.25], ["H", "8f", 0.0178, 0.099, 0.4386], ["H", "8f", 0.0788, 0.2162, 0.5145], ["H", "8f", 0.0791, 0.0611, 0.8751], ["H", "8f", 0.1795, 0.2559, 0.3181], ["H", "8f", 0.1928, 0.1538, 0.8165], ["H", "8f", 0.2006, 0.4575, 0.2473], ["H", "8f", 0.2088, 0.3383, 0.7515], ["Au", "4e", 0, 0.5673, 0.25], ["C", "4e", 0, 0.3328, 0.25], ["C", "8f", 0.0551, 0.1601, 0.3994], ["C", "8f", 0.1214, 0.1037, 0.3499], ["C", "8f", 0.1251, 0.0115, 0.8462], ["C", "8f", 0.1818, 0.1661, 0.3155], ["C", "8f", 0.1895, 0.064, 0.8132], ["C", "8f", 0.245, 0.1135, 0.2785], ["C", "8f", 0.2494, 0.0017, 0.7793], ["S", "8f", 0.0726, 0.4151, 0.3967], ["Cl", "8f", 0.0884, 0.2993, 0.9208]], "relaxed_in": "r²SCAN+rVV10", "starting_structure": "a measured one from the Crystallography Open Database"}, "values": {"sites": {"N": {"Vzz_1e21_V_per_m2": -6.17, "asymmetry": 0.04, "isotope": "14N", "quadrupole_coupling_size_MHz": 3.05, "highest_NQR_line_MHz": 2.32}, "H1": {"Vzz_1e21_V_per_m2": 2.56, "asymmetry": 0.06, "isotope": "2H", "quadrupole_coupling_size_MHz": 0.177, "highest_NQR_line_MHz": 0.136}, "H2": {"Vzz_1e21_V_per_m2": 2.53, "asymmetry": 0.09, "isotope": "2H", "quadrupole_coupling_size_MHz": 0.175, "highest_NQR_line_MHz": 0.135}, "H3": {"Vzz_1e21_V_per_m2": 2.73, "asymmetry": 0.07, "isotope": "2H", "quadrupole_coupling_size_MHz": 0.189, "highest_NQR_line_MHz": 0.145}, "H4": {"Vzz_1e21_V_per_m2": 2.74, "asymmetry": 0.08, "isotope": "2H", "quadrupole_coupling_size_MHz": 0.19, "highest_NQR_line_MHz": 0.146}, "H5": {"Vzz_1e21_V_per_m2": 2.78, "asymmetry": 0.05, "isotope": "2H", "quadrupole_coupling_size_MHz": 0.192, "highest_NQR_line_MHz": 0.147}, "H6": {"Vzz_1e21_V_per_m2": 2.75, "asymmetry": 0.07, "isotope": "2H", "quadrupole_coupling_size_MHz": 0.19, "highest_NQR_line_MHz": 0.146}, "H7": {"Vzz_1e21_V_per_m2": 2.73, "asymmetry": 0.06, "isotope": "2H", "quadrupole_coupling_size_MHz": 0.189, "highest_NQR_line_MHz": 0.145}, "Au": {"Vzz_1e21_V_per_m2": 8.98, "asymmetry": 0.3, "Vzz_axis": "at 87° to its shortest bond (to S)", "isotope": "197Au", "quadrupole_coupling_size_MHz": 119, "highest_NQR_line_MHz": 60.3}, "C1": {"Vzz_1e21_V_per_m2": 2.31, "asymmetry": 0.27}, "C2": {"Vzz_1e21_V_per_m2": 3.62, "asymmetry": 0.24}, "C3": {"Vzz_1e21_V_per_m2": 2.38, "asymmetry": 0.78}, "C4": {"Vzz_1e21_V_per_m2": 3.1, "asymmetry": 0.2}, "C5": {"Vzz_1e21_V_per_m2": 3.11, "asymmetry": 0.17}, "C6": {"Vzz_1e21_V_per_m2": 3.25, "asymmetry": 0.13}, "C7": {"Vzz_1e21_V_per_m2": 3.29, "asymmetry": 0.11}, "C8": {"Vzz_1e21_V_per_m2": 3.34, "asymmetry": 0.12}, "S": {"Vzz_1e21_V_per_m2": -19.5, "asymmetry": 0.49, "isotope": "33S", "quadrupole_coupling_size_MHz": 32.7, "highest_NQR_line_MHz": 17.0}, "Cl": {"Vzz_1e21_V_per_m2": 24.4, "asymmetry": 0.11, "isotope": "35Cl", "quadrupole_coupling_size_MHz": 48.1, "highest_NQR_line_MHz": 24.1}}}, "ground_state": {"method": "r²SCAN+rVV10", "program": "dft", "energy_above_hull_meV_per_atom": 177, "magnetic_order": "none"}, "notes_on_the_results": {"notes": ["By Löwdin's projections in the DFT code, Au's d orbitals hold 9.31 electrons, and dxy + dx²−y² − (dxz + dyz)/2 − dz² is −0.52, with z along the axis of Vzz. These counts move charge from anions to cations, so they compare only between sites with like neighbours, and to about 0.03 electron. A positive imbalance makes Vzz more positive, but uneven p orbitals, which aren't counted, often outweigh it.", "The gradient at Au is less sure than the known error says. Those of linear gold(I) were 11 to 38% too small, and those of square-planar gold(III) up to 1.9 mm/s off, most of all where the measured one is near zero."]}, "run_times": {"this_property": ["r²SCAN+rVV10 single point with electric field gradients (70 atoms, 60 k-points): 42 s on 4 vCPUs (Intel Xeon).", "r²SCAN+rVV10 single point (70 atoms, 60 k-points): 49 s on 16 vCPUs (Intel Xeon).", "Together these used 16 vCPU-minutes."]}}